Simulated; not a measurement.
{"formula": "Ga2CrTe4", "space_group": "P-3m1", "property": "magnetic moments under pressure", "method": {"name": "r²SCAN+rVV10, from cells of slightly less and more volume with the shape and atoms relaxed, at 0 K", "program": "dft", "known_error": "In our tests of r²SCAN on three strongly magnetic metals, the net moment's fall with pressure was within 12% of the measured one in two of them, but three times too small in YFe₂, and in 29 crystals whose d ln m/d ln V was 1 or more, another meta-GGA found no magnetic order in half, and typically differed by a factor of two in the rest."}, "notes": ["Its molecules, chains or layers are only weakly bound to one another, so the modulus, and any slope per GPa, is rough.", "The values leave out spin–orbit coupling.", "The remaining notes are on the crystal's structure and ground state.", "r²SCAN+rVV10 can give a metal moments that are too large, or that the real one lacks, and can choose the wrong order."], "caution": "The crystal's structure or ground state is in some doubt; see the notes after the results.", "structure": {"cell": {"a": 4.144, "c": 13.867}, "sites": [["Ga", "2d", "1/3", "2/3", 0.2912], ["Cr", "1a", 0, 0, 0], ["Te", "2d", "1/3", "2/3", 0.1031], ["Te", "2d", "1/3", "2/3", 0.6215]], "relaxed_in": "r²SCAN+rVV10", "starting_structure": "a calculated one, made by putting other elements into a structure from the Materials Project or the Crystallography Open Database and relaxing it with the learned potential PET-OMat"}, "values": {"log_moment_slope_with_log_volume": 0.42, "hydrostatic_bulk_modulus_GPa": 31.4}, "ground_state": {"method": "r²SCAN+rVV10", "program": "dft", "energy_above_hull_meV_per_atom": 43, "magnetic_order": "ferromagnetic", "kind_of_order_is_decided_in_this_method": false}, "notes_on_the_results": {"notes": ["With 2% less and more volume (steps of 0.02 in ln V), and the shape and atoms relaxed, in the same magnetic order, the pressure changes by +0.69 and −0.57 GPa, which is a bulk modulus of 31.4 GPa. Each 1% of volume changes a by 0.26% and c by 0.48%.", "The integral of the spin density's size, which is 0.64 μB per atom, changes by −0.87% when squeezed and by +0.82% when stretched, so d ln m/d ln V is 0.42. The net moment changes by −0.026 and +0.027 μB per formula unit.", "The remaining notes are on the crystal's structure and ground state.", "The magnetic order is undecided, since the lowest states are too close to rank with confidence."]}, "run_times": {"this_property": ["r²SCAN+rVV10 relaxation in a fixed cell, 7 runs (7 atoms, 576 k-points, spin-polarised): from 15 s (1 step) to 30 s (5 steps) on 16 vCPUs (AMD EPYC), summing to 2.7 min."]}}